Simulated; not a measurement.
{"formula": "Y3Bi2Sb", "space_group": "P-3m1", "property": "optical response and colour of a metal", "method": {"name": "r²SCAN+rVV10", "program": "dft", "known_error": "In our tests on 21 metals, its reflectance near 633 nm missed the measured one by 4 percentage points in the median, but by 19 to 28 in copper, TiN and AuAl₂, and in an earlier test by 38 in VN."}, "notes": ["The spectrum is that of independent particles, without local fields or spin–orbit coupling. The free electrons' damping isn't calculated, but taken as 0.1 eV. The transitions between bands are smeared by 0.1 eV, and their lifetimes, which would smooth peaks and dips, are left out.", "A reflectance is a flat surface's at normal incidence, and the colour is that of its mirror reflection in daylight. They and ε are means over polarisations. The film is free-standing and has that mean ε, and the sunlight is AM1.5G. The sphere is far smaller than the wavelength, and a value for a range is a mean over photon energy.", "The lowest plasmon is taken as the first energy at which ε₁ rises through zero with an ε₂ under 2, or under 5 if that zero is sharp. The strongest peak of energy loss can lie far higher. Over 8 eV ε₁ often grazes zero, so the plasmon can be many eV wide, and another zero could have counted. Its energy hasn't been tested against measurement."], "values": {"unscreened_plasma_energy_of_free_electrons_eV": 2.23, "polarisation_of_plasmon_and_onset": "none, as they are those of the mean ε", "lowest_plasmon_eV": 14.93, "interband_onset_eV": null, "reflectance_percent": {"450 nm": 40, "550 nm": 41, "633 nm": 41, "650 nm": 41}, "permittivity_at_633_nm": {"ε1": 10, "ε2": 13}, "interband_ε2": {"0.5 eV": 4.5, "0.75 eV": 0.83, "1 eV": 8.6, "1.25 eV": 15, "1.5 eV": 14, "2 eV": 13, "3 eV": 12, "5 eV": 8.5}, "colour_CIELAB": {"L*": 70, "a*": 0, "b*": 1, "C*": 1}, "sunlight_absorbed_by_an_opaque_piece_percent": 59, "daylight_through_a_10_nm_film_percent": 32, "width_of_hyperbolic_range_eV": 0.0, "absorption_of_a_small_sphere_in_water_um2_per_um3": {"400 to 700 nm": 12, "700 to 1350 nm": 4.2}, "mean_interband_ε2_from_800_to_2500_nm": 8.6}, "structure": {"cell": {"a": 4.419, "c": 10.85}, "sites": [["Y", "1a", 0, 0, 0], ["Y", "2d", "1/3", "2/3", 0.3378], ["Bi", "2d", "1/3", "2/3", 0.8316], ["Sb", "1b", 0, 0, 0.5]], "relaxed_in": "r²SCAN+rVV10", "starting_structure": "a calculated one from the Open Quantum Materials Database"}, "ground_state": {"method": "r²SCAN+rVV10", "program": "dft", "energy_above_hull_meV_per_atom": 1, "magnetic_order": "none"}, "notes_on_the_results": {"notes": ["The mean ε₁ first rises through zero at 0.56 eV, but with an ε₂ of 5.8 that is too damped to count as a plasmon. The lowest zero that is sharp, or has little loss, is the plasmon at 14.93 eV.", "Up to 8 eV, the mean ε₂ of the transitions between bands has local peaks of 15 at 1.3 eV and 8.7 at 6.7 eV. It is already over 1 at 0.3 eV, the lowest energy that is looked at, so no onset is given. A clear window, in which it stays under 1 just above the plasmon, is looked for only where the plasmon lies under 5 eV.", "Between 0.5 and 5 eV, a small sphere of it in water absorbs with its most prominent peak at 0.54 eV, where its cross-section for each volume is 7.9 μm² per μm³ and ε is −0.80 + 5.7i for the polarisation that absorbs most. By 5 eV that cross-section has risen further, to 62. The sphere's plasmon needs ε₁ near −3.5 and a small ε₂.", "The remaining notes are on the crystal's structure and ground state.", "Spin–orbit coupling takes the ground state's density of states at the Fermi level from 0.12 to 0.14 per eV per atom."]}, "run_times": {"this_property": ["r²SCAN+rVV10 single point with independent-particle optics (6 atoms, 400 k-points, 65 empty bands, k·p interpolation between the k-points): 9.6 min on 4 vCPUs (AMD EPYC)."]}}